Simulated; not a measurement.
{"formula": "Ti2Ni2GaSb", "space_group": "I-42d", "property": "electronic permittivity and Born charges", "method": {"name": "HSE06 perturbation theory, with the ions held, on the structure from r²SCAN", "program": "dft", "known_error": "In our tests of HSE06 on 19 crystals without moments, the electronic permittivity was typically 2% from the measured one, and at worst 35% too low."}, "notes": ["The indices and the reflectance, at normal incidence, hold well below the gap and above the vibrations, and the polarisability is by Clausius and Mossotti's relation. A single permittivity is a mean over directions, and the single index and the reflectance follow from the mean electronic permittivity. The principal indices are listed lowest first, and the birefringence is their spread.", "Tensors have x along a and y in the plane of a and b, and a Born tensor is that of the atom at its site's listed position, with a row for each direction of the field.", "The structure's stability wasn't tested in HSE06.", "The values leave out spin–orbit coupling.", "The remaining notes are on the crystal's structure and ground state.", "In an intermetallic compound, boride, carbide or silicide of a transition metal, the gap in r²SCAN can be too wide as well as too narrow."], "caution": "Some of these results are doubtful; see the notes after them.", "values": {"electronic_permittivity": 20.6, "refractive_index": 4.54, "principal_refractive_indices": [4.534, 4.541, 4.541], "birefringence": 0.008, "reflectance_below_the_gap": 0.408, "electronic_polarisability_Å3_per_formula_unit": 20.0, "electronic_permittivity_tensor": [[20.6, 0, 0], [0, 20.6, 0], [0, 0, 20.6]], "born_charges_e": [{"site": "Ti", "mean": 2.98, "tensor": [[3.08, 0.51, 0], [0.55, 2.89, 0], [0, 0, 2.97]]}, {"site": "Ni", "mean": -3.95, "tensor": [[-3.97, 0, 0], [0, -3.94, -0.06], [0, -0.4, -3.93]]}, {"site": "Ga", "mean": 0.81, "tensor": [[0.84, 0.07, 0], [-0.07, 0.84, 0], [0, 0, 0.74]]}, {"site": "Sb", "mean": 1.12, "tensor": [[1.09, -0.13, 0], [0.13, 1.09, 0], [0, 0, 1.19]]}]}, "structure": {"cell": {"a": 5.783, "c": 11.537}, "sites": [["Ti", "8c", 0, 0, 0.2422], ["Ni", "8d", 0.2453, 0.25, 0.125], ["Ga", "4a", 0, 0, 0], ["Sb", "4b", 0, 0, 0.5]], "relaxed_in": "r²SCAN", "starting_structure": "a calculated one from the Open Quantum Materials Database"}, "ground_state": {"method": "r²SCAN", "program": "dft", "energy_above_hull_meV_per_atom": 0, "magnetic_order": "none"}, "notes_on_the_results": {"notes": ["Those differ slightly, which adds to the error of any difference between the runs, and can by itself fail a check.", "The field's k-mesh was a little too coarse. So HSE06's response is corrected by two thirds of the change that r²SCAN shows from that mesh to a converged one, since HSE06's electronic permittivity changed by about that share in our tests. Uncorrected, the mean electronic permittivity is 20.33.", "Where the gap without exact exchange is narrow or closed, as it is here, HSE06's electronic permittivity can be far off."]}, "run_times": {"this_property": ["HSE06 single point (12 atoms, 75 k-points): 44 s on 16 vCPUs (Intel Xeon).", "HSE06 DFPT permittivity and Born charges with their ground state (12 atoms, 75 k-points): 15 min on 32 vCPUs (Intel Xeon).", "r²SCAN DFPT permittivity and Born charges with their ground state (12 atoms, 75 k-points): 3.6 min on 16 vCPUs (Intel Xeon).", "r²SCAN DFPT permittivity and Born charges with their ground state (12 atoms, 200 k-points, further k-points of its own for the field's response): 21 s on 16 vCPUs (AMD EPYC).", "Together these used 9.3 vCPU-hours."]}}